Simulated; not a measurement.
{"formula": "Mo5P4", "space_group": "I4/m", "property": "plasma frequency and Fermi velocity", "method": {"name": "r²SCAN", "program": "The DFT code and BoltzTraP2 26.3.1", "known_error": "In our tests on 28 metals, its plasma frequencies missed the measured ones by 13% in the median and were mostly too high, most of all in the magnets Fe and FeSn, at 1.7 and 2.6 times the measured."}, "notes": ["BoltzTraP2 interpolated the bands from 201 irreducible k-points. The sums over the Fermi surface are at 300 K, without spin–orbit coupling. The plasma frequency is Drude's, unscreened. All electrons are taken to have one mean free path λ, which isn't calculated. Correlations that make electrons heavier are left out."], "values": {"plasma_frequency_eV": 3.57, "rms_fermi_velocity_1e5_m_per_s": 4.64, "resistivity_times_mean_free_path_1e-16_ohm_m2": 18.4, "lowest_plasma_frequency_eV": 2.43, "highest_plasma_frequency_eV": 5.14, "resistivity_times_mean_free_path_along_best_axis_1e-16_ohm_m2": 8.83, "resistivity_times_mean_free_path_along_worst_axis_1e-16_ohm_m2": 40.0}, "structure": {"cell": {"a": 9.369, "c": 3.205}, "sites": [["Mo", "2a", 0, 0, 0], ["Mo", "8h", 0.2939, 0.3795, 0], ["P", "8h", 0.0583, 0.2799, 0]], "relaxed_in": "r²SCAN", "starting_structure": "a calculated one from the Alexandria database"}, "ground_state": {"method": "r²SCAN", "program": "dft", "energy_above_hull_meV_per_atom": 56, "magnetic_order": "none"}, "notes_on_the_results": {"notes": ["The plasma frequency is 2.43 eV in the ab plane and 5.14 along c, with a root mean square of 3.57. On their own k-mesh, these sums have 0.35 states per eV and atom at the Fermi level.", "The resistivity times λ is 40.0 × 10⁻¹⁶ Ω m² in the ab plane and 8.83 along c, with a harmonic mean of 18.4."]}, "run_times": {"this_property": ["r²SCAN single point with band energies (9 atoms, 324 k-points, bands at 91 k-points): 34 s on 4 vCPUs (Intel Xeon).", "r²SCAN single point with band energies, 2 runs (9 atoms, 324 k-points): 7 s (bands at 201 k-points) and 12 s (bands at 320 k-points) on 16 vCPUs.", "BoltzTraP2, band interpolation and Boltzmann transport, 2 runs (9 atoms): 3 s (6 bands, 91 irreducible k-points) and 4 s (7 bands, 201 irreducible k-points) on 4 vCPUs (AMD EPYC).", "Together these used 7.8 vCPU-minutes."]}}